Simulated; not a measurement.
{"formula": "Tl2U3TaO12", "space_group": "P-1", "property": "electric field gradients and quadrupole couplings", "method": {"name": "r²SCAN+U (U = 1 eV on uranium)", "program": "dft", "known_error": "In our tests on 74 crystals, none a known magnet or with a U, 83 quadrupole couplings lay typically 10% from the measured ones, but small ones can be far off, and in four salts with nearly degenerate d orbitals Fe's Mössbauer splittings were mostly 1.6 to 3 times too large."}, "notes": ["The gradients are for atoms at rest. Vzz is the tensor's principal value of largest size. A coupling is the size of eQVzz/h, for the isotope's tabulated quadrupole moment Q (Stone, IAEA, INDC(NDS)-0833, 2021). A site's number counts its element's sites in the structure's order.", "Spin–orbit coupling is left out, which can move the gradients at and beside Tl, U and Ta. In our tests it moved some heavy elements' by next to nothing, and Bi's in Bi₂Se₃ by over half.", "We haven't compared a gradient at Tl with measurement, so the known error doesn't cover it.", "The gradients are those of the magnetic state, whose order, uneven filling of the orbitals or slight distortion can give a site a gradient or an asymmetry that the structure's symmetry forbids. Where it makes a site's atoms differ, the largest is given. An NQR line leaves out the hyperfine field of that order, which would split it.", "The remaining notes are on the crystal's structure and ground state.", "The ground state's moments on uranium are the spins alone, without the orbital moments that spin–orbit coupling brings. The real moments on uranium, and their order, may be quite different, or they may vanish.", "In our tests on UO₂, CeO₂ and CeF₃, the gap in r²SCAN+U was about 1 to 3 eV too narrow (against the measured gaps in Chen and Kaltsoyannis, J. Phys. Chem. C 126, 11426, 2022; Lukens et al., Chemical Science, 2023; and Itoh et al., Journal of Luminescence, 2009).", "With spin–orbit coupling a gap in r²SCAN+U is usually too narrow, so it needn't be nearer the real one than the gap without.", "r²SCAN+U can choose the wrong magnetic order, or give one to a crystal that really has none."], "caution": "Some of these results are doubtful; see the notes after them.", "structure": {"cell": {"a": 7.698, "b": 7.701, "c": 7.716, "alpha": 62.29, "beta": 61.79, "gamma": 61.74}, "sites": [["Tl", "2i", 0.0306, 0.3169, 0.3019], ["U", "1a", 0, 0, 0], ["U", "1e", 0.5, 0.5, 0], ["U", "1f", 0.5, 0, 0.5], ["Ta", "1d", 0.5, 0, 0], ["O", "2i", 0.1825, 0.6786, 0.0589], ["O", "2i", 0.1945, 0.0614, 0.668], ["O", "2i", 0.1997, 0.0597, 0.0641], ["O", "2i", 0.4287, 0.3201, 0.3055], ["O", "2i", 0.4352, 0.2971, 0.9503], ["O", "2i", 0.4398, 0.9499, 0.2964]], "relaxed_in": "r²SCAN+U (U = 1 eV on uranium)", "starting_structure": "a calculated one from the Alexandria database"}, "values": {"sites": {"Tl": {"Vzz_1e21_V_per_m2": -5.54, "asymmetry": 0.82}, "U1": {"Vzz_1e21_V_per_m2": null}, "U2": {"Vzz_1e21_V_per_m2": null}, "U3": {"Vzz_1e21_V_per_m2": null}, "Ta": {"Vzz_1e21_V_per_m2": -7.78, "asymmetry": 0.66, "isotope": "181Ta", "quadrupole_coupling_size_MHz": 596, "highest_NQR_line_MHz": 122}, "O1": {"Vzz_1e21_V_per_m2": 1.82, "asymmetry": 0.85, "Vzz_axis": "at 17° to its shortest bond (to U)", "isotope": "17O", "quadrupole_coupling_size_MHz": 1.13, "highest_NQR_line_MHz": 0.305}, "O2": {"Vzz_1e21_V_per_m2": 2.23, "asymmetry": 0.68, "Vzz_axis": "towards a neighbouring U", "isotope": "17O", "quadrupole_coupling_size_MHz": 1.38, "highest_NQR_line_MHz": 0.385}, "O3": {"Vzz_1e21_V_per_m2": -1.73, "asymmetry": 0.47, "Vzz_axis": "at 86° to its shortest bond (to Ta)", "isotope": "17O", "quadrupole_coupling_size_MHz": 1.07, "highest_NQR_line_MHz": 0.308}, "O4": {"Vzz_1e21_V_per_m2": 2.5, "asymmetry": 0.3, "Vzz_axis": "at 16° to its shortest bond (to U)", "isotope": "17O", "quadrupole_coupling_size_MHz": 1.55, "highest_NQR_line_MHz": 0.457}, "O5": {"Vzz_1e21_V_per_m2": 2.06, "asymmetry": 0.49, "Vzz_axis": "towards a neighbouring U", "isotope": "17O", "quadrupole_coupling_size_MHz": 1.28, "highest_NQR_line_MHz": 0.367}, "O6": {"Vzz_1e21_V_per_m2": 2.3, "asymmetry": 0.18, "Vzz_axis": "towards a neighbouring U", "isotope": "17O", "quadrupole_coupling_size_MHz": 1.43, "highest_NQR_line_MHz": 0.425}}}, "ground_state": {"method": "r²SCAN+U", "program": "dft", "energy_above_hull_meV_per_atom": 52, "magnetic_order": "ferromagnetic", "kind_of_order_is_decided_in_this_method": false}, "notes_on_the_results": {"notes": ["In 10²¹ V/m², Vzz comes out as +15.4 (asymmetry 0.80) at U1, −23.0 (asymmetry 0.57) at U2 and −29.1 (asymmetry 0.33) at U3. That isn't given as a value, since the f shell may be partly filled, and this calculation can't be relied on for which of its orbitals are filled.", "By Löwdin's projections, O2's p orbital along the axis of Vzz holds 1.50 electrons, and the two across it 1.61 each on average; O4's p orbital along the axis of Vzz holds 1.49 electrons, and the two across it 1.61 each on average; O6's p orbital along the axis of Vzz holds 1.54 electrons, and the two across it 1.63 each on average. These counts move charge from anions to cations, so they compare only between sites with like neighbours, and to about 0.03 electron. In our tests an imbalance of under 0.2 electron followed the gradient poorly.", "Where the asymmetry is near 1, Vzz's sign and axis say little.", "The remaining notes are on the crystal's structure and ground state.", "The crystal's relaxation moved far from the starting structure.", "The crystal's relaxation began in space group R-3m with 18 atoms in the primitive cell, and didn't keep that symmetry.", "The magnetic order is undecided, since the lowest states are too close to rank with confidence. The spins lie 7.7 Å or more apart and hardly couple, so they would be paramagnetic at all but the lowest temperatures.", "The electrons with a U may settle in several states, and this is the lowest that a search found in this cell. An order of f orbitals can distort a crystal far more here than it really does."]}, "run_times": {"this_property": ["r²SCAN+U single point with electric field gradients (18 atoms, 144 k-points, spin-polarised): 2.1 min on 16 vCPUs (Intel Xeon).", "r²SCAN+U single point (18 atoms, 144 k-points, spin-polarised): 2.5 min on 16 vCPUs (Intel Xeon).", "Together these used 75 vCPU-minutes."]}}